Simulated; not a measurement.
{"formula": "Na3Ca2AuO6", "space_group": "C2/m", "property": "orbital make-up of the electronic states", "method": {"name": "r²SCAN, with Löwdin's projections of the states", "program": "our DFT code", "known_error": "In our tests on 61 crystals, our DFT code and VASP agreed within 0.05 eV on a centre and 1 point on a share nine times in ten, but another choice of orbitals often changes a share by 10 to 60% of itself, and typically moves a centre by 0.1 eV, or by 0.3 for an early metal's d and 0.7 for a metal's p."}, "notes": ["Our DFT code projects the states on free atoms' orbitals, made orthogonal by Löwdin's method, and our own script averages over energy, so counts and shares are approximate.", "A shell's centre is the mean energy of the middle 80% of its filled states, over all its element's atoms, and its marks are the means around their 10% and 90% points. Its count includes its share of the bonds, so a formally empty shell has one too.", "What a shell has below the lowest energy that is counted, as in the 2s bands of N, O and F, is left out, so its count can be short.", "Energies are from the valence-band top, and states are counted down to −12 eV. A shell may have gaps between its marks, so its centre is a mean and needn't be a level. Weight in a distant band can pull a mark far out, and the centre too.", "The shares of the highest filled and the lowest empty state are means over any states that are degenerate with them. Those within 0.3 eV can differ, since a flatter band nearby can outweigh that state.", "The rest of the states lies in shells that aren't named, such as most elements' outer s, or in no orbital, as between the atoms. Most metals' empty p shells aren't projected on, so their neighbours' counts and shares take in part of that weight.", "The empty d shell of Ca is projected on for the shares, and not for the counts.", "The d shell of Ca is wide enough to take in part of the neighbours' states, so its weight in the filled states can be too high.", "These states are calculated without spin–orbit coupling, which would split Au 5d.", "The remaining notes are on the crystal's structure and ground state.", "In our tests on compounds of Rh, Ir, Pd, Pt or Au with oxygen or a halogen, the gap in r²SCAN was typically 30 to 50% narrower than HSE06's, which may itself be too wide."], "values": {"filled_shells": {"Au 5d": {"electrons_per_atom": 8.3, "centre_eV": -5.03, "lower_mark_eV": -5.7, "upper_mark_eV": -1.1}, "O 2p": {"electrons_per_atom": 5.2, "centre_eV": -1.46, "lower_mark_eV": -4.3, "upper_mark_eV": -0.4}}, "shares_within_0.3_eV_of_the_valence_band_top_percent": {"O 2p": 79, "Au 5d": 16, "Ca 3d": 2, "the rest": 3}, "shares_within_0.3_eV_of_the_conduction_band_bottom_percent": {"O 2p": 56, "Au 5d": 31, "Ca 3d": 3, "the rest": 10}, "shares_of_the_highest_filled_state_percent": {"O 2p": 80, "Au 5d": 16, "Ca 3d": 2, "the rest": 2}, "shares_of_the_lowest_empty_state_percent": {"O 2p": 52, "Au 5d": 31, "Ca 3d": 3, "the rest": 14}}, "structure": {"cell": {"a": 5.703, "b": 9.881, "c": 5.781, "beta": 109.22}, "sites": [["Na", "2a", 0, 0, 0], ["Na", "4g", 0, 0.3431, 0], ["Ca", "4h", 0, 0.1673, 0.5], ["Au", "2d", 0, 0.5, 0.5], ["O", "4i", 0.2731, 0, 0.7104], ["O", "8j", 0.2195, 0.3525, 0.718]], "relaxed_in": "r²SCAN", "starting_structure": "a calculated one from the Alexandria database"}, "ground_state": {"method": "r²SCAN", "program": "our DFT code", "energy_above_hull_meV_per_atom": 0, "magnetic_order": "none"}, "run_times": {"this_property": ["Our DFT code, r²SCAN single point with density of states, 2 runs (12 atoms, 180 k-points, 1,440-point k-mesh for the density of states): 27 to 42 s each on 16 vCPUs (Intel Xeon).", "Of these, the runs added for the analysis of the shells (methods run: r²SCAN) used 11 vCPU-minutes.", "Of these, the runs added for the analysis of the band edges (methods run: r²SCAN) used 7.2 vCPU-minutes.", "A calculation may also rest on runs that weren't added for it."]}}